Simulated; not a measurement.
{"formula": "BaY2Te4", "space_group": "Pnma", "property": "point defect", "of": {"defect": "Gd on Y's site", "site": ["Y", "4c", 0.059, 0.25, 0.3906]}, "method": {"name": "HSE06 supercell at one k-point, with the atoms held where r²SCAN+rVV10 left them after a search in PBEsol, and corrected for its size, with the 4f electrons of Gd held in the core, as many as Gd³⁺ has", "program": "VASP 6.6.1, with our DFT code for the band gap and the permittivities, and pydefect 0.10.1 for the correction", "known_error": "This sort of defect wasn't checked systematically, but donors' levels deeper than 0.1 eV were 0.3 eV from measured ones on average, and anion vacancies' 0.5 eV; any level at which the 4f shell of Gd gains or loses an electron is missing, and so is any charge that needs one."}, "notes": ["Charges from +2 to −2 were calculated, in a supercell of 84 atoms whose images lie 13.4 Å apart. There, at one mean-value k-point, away from Γ, VASP relaxed 16 defect structures with PBEsol, and then, with r²SCAN+rVV10, the best at each charge that the defect held. A relaxation stops, often at its first step in the second functional, once it is predicted to gain under 4 meV more in the first or 8 meV in the second, and that gain is counted. One that runs out of steps may have up to 50 meV left. The size correction (after Kumagai and Oba) uses a static permittivity of 14.2 to 15.8 by axis. Of two sites it is on the one that is lowest at a charge of 0, by 0.01 eV in PBEsol. Its other charges were started only there, and on another site its levels may differ.", "The 4f electrons of Gd are held in the core, so any band edge, level or trapping that they would bring is left out.", "An electron that might trap itself beside it wasn't sought. Only the nearest neighbours are listed, so longer bonds may be left out.", "The remaining notes are on the crystal's structure and ground state.", "Without spin–orbit coupling, a narrow gap in r²SCAN+rVV10 of a compound of Sb, Te, Hg or Tl can be too wide as well as too narrow.", "With spin–orbit coupling a gap in r²SCAN+rVV10 is usually too narrow, so it needn't be nearer the real one than the gap without."], "caution": "The crystal's structure or ground state is in some doubt; see the notes after the results.", "values": {"host_band_gap_eV": 1.41, "stable_charges": [0], "transition_levels": []}, "structure": {"cell": {"a": 13.708, "b": 4.458, "c": 16.193}, "sites": [["Ba", "4c", 0.2385, 0.25, 0.1695], ["Y", "4c", 0.059, 0.25, 0.3906], ["Y", "4c", 0.0815, 0.25, 0.9036], ["Te", "4c", 0.0914, 0.25, 0.5765], ["Te", "4c", 0.2956, 0.25, 0.8387], ["Te", "4c", 0.3723, 0.25, 0.5292], ["Te", "4c", 0.4726, 0.25, 0.284]], "relaxed_in": "r²SCAN+rVV10", "starting_structure": "a measured one from the Crystallography Open Database"}, "ground_state": {"method": "r²SCAN+rVV10", "program": "our DFT code", "energy_above_hull_meV_per_atom": 0, "magnetic_order": "none"}, "notes_on_the_results": {"notes": ["VASP then ran HSE06 on one of the defect's structures and on the perfect cell, with the atoms held. Those are the states that were stable in r²SCAN or might become so, and the hybrid hasn't tested any other charge. The valence-band top is the perfect cell's highest level, moved by r²SCAN's step from its k-point to the true top, and the gap of 1.4 eV is HSE06's by our DFT code. These values leave out spin–orbit coupling, which narrows the ground state's gap by 0.20 eV.", "The defect is neutral at every Fermi level, with no level found in the gap. No positive state was found to be stable in the gap. No negative state was found to be stable in the gap.", "Counting from the valence-band top, the study from r²SCAN+rVV10's energies, in the same gap, has no level in the gap.", "At a charge of 0, it has 6 Te at 3.05 to 3.12 Å, where Y had 6 Te at 3.04 to 3.11 Å.", "The remaining notes are on the crystal's structure and ground state.", "The ground state's band edges weren't searched for again with spin–orbit coupling, so its gap with that may be too wide."]}, "run_times": {"this_property": ["Our DFT code, r²SCAN single point (28 atoms, 12 k-points): 37 s on 4 vCPUs (AMD EPYC).", "Our DFT code, r²SCAN single point (28 atoms, 60 k-points): 29 s on 16 vCPUs (AMD EPYC).", "Our DFT code, r²SCAN single point with band energies, 2 runs (28 atoms, 12 k-points): 16 s (bands at 7 k-points) and 62 s (bands at 76 k-points) on 16 vCPUs (AMD EPYC).", "Our DFT code, HSE06 single point with band energies (28 atoms, 6 k-points, bands at 2 k-points): 6.2 min on 32 vCPUs (Intel Xeon).", "Our DFT code, r²SCAN single point with band energies (28 atoms, 24 k-points, bands at 4 k-points): 62 s on 4 vCPUs (Intel Xeon Platinum 8259CL).", "Our DFT code, r²SCAN DFPT Γ-point phonons, permittivity and Born charges with their ground state (28 atoms, 24 k-points, further k-points of its own for the field's response): 13 s on one H100 GPU.", "pydefect, finite-size charge corrections, 14 runs: 2 to 6 s each on 4 vCPUs, summing to 46 s.", "Its runs, timed or not, include those on the perfect crystal, and the semilocal search for the defect's structures."]}}